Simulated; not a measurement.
{"formula": "Ba2HfZrS6", "space_group": "Fm-3m", "property": "orbital make-up of the electronic states", "method": {"name": "r²SCAN+rVV10, with Löwdin's projections of the states", "program": "our DFT code", "known_error": "In our tests on 61 crystals, our DFT code and VASP agreed within 0.05 eV on a centre and 1 point on a share nine times in ten, but another choice of orbitals often changes a share by 10 to 60% of itself, and typically moves a centre by 0.1 eV, or by 0.3 for an early metal's d and 0.7 for a metal's p."}, "notes": ["Our DFT code projects the states on free atoms' orbitals, made orthogonal by Löwdin's method, and our own script averages over energy, so counts and shares are approximate.", "A shell's centre is the mean energy of the middle 80% of its filled states, over all its element's atoms, and its marks are the means around their 10% and 90% points. Its count includes its share of the bonds, so a formally empty shell has one too.", "Energies are from the valence-band top, and states are counted down to −17 eV. A shell may have gaps between its marks, so its centre is a mean and needn't be a level. Weight in a distant band can pull a mark far out, and the centre too.", "The shares of the highest filled and the lowest empty state are means over any states that are degenerate with them. Those within 0.3 eV can differ, since a flatter band nearby can outweigh that state.", "The rest of the states lies in shells that aren't named, such as most elements' outer s, or in no orbital, as between the atoms. Most metals' empty p shells aren't projected on, so their neighbours' counts and shares take in part of that weight.", "The empty d shell of Ba is projected on for the shares, and not for the counts.", "The d shell of Ba is wide enough to take in part of the neighbours' states, so its weight in the filled states can be too high.", "These states are calculated without spin–orbit coupling, which would split Ba 5p and Hf 5d."], "caution": "The crystal's structure or ground state is in some doubt; see the notes after the results.", "values": {"filled_shells": {"Ba 5p": {"electrons_per_atom": 6.0, "centre_eV": -12.84, "lower_mark_eV": -13.3, "upper_mark_eV": -12.1}, "Hf 5d": {"electrons_per_atom": 2.8, "centre_eV": null, "lower_mark_eV": null, "upper_mark_eV": -1.9}, "Zr 4d": {"electrons_per_atom": 2.7, "centre_eV": null, "lower_mark_eV": null, "upper_mark_eV": -1.8}, "S 3p": {"electrons_per_atom": 4.9, "centre_eV": -2.37, "lower_mark_eV": -4.1, "upper_mark_eV": -0.7}}, "shares_within_0.3_eV_of_the_valence_band_top_percent": {"S 3p": 96, "Ba 5d": 3, "the rest": 1}, "shares_within_0.3_eV_of_the_conduction_band_bottom_percent": {"Zr 4d": 48, "Hf 5d": 36, "Ba 5d": 7, "S 3p": 5, "the rest": 4}, "shares_of_the_highest_filled_state_percent": {"S 3p": 99, "the rest": 1}, "shares_of_the_lowest_empty_state_percent": {"Zr 4d": 48, "Hf 5d": 38, "Ba 5d": 10, "the rest": 4}}, "structure": {"cell": {"a": 9.99}, "sites": [["Ba", "8c", 0.25, 0.25, 0.25], ["Hf", "4a", 0, 0, 0], ["Zr", "4b", 0.5, 0.5, 0.5], ["S", "24e", 0.249, 0, 0]], "relaxed_in": "r²SCAN+rVV10", "starting_structure": "a calculated one from the Alexandria database"}, "ground_state": {"method": "r²SCAN+rVV10", "program": "our DFT code", "energy_above_hull_meV_per_atom": 32, "magnetic_order": "none"}, "notes_on_the_results": {"notes": ["Part of Hf 5d lies far down, among the s bands, which pull its lower mark down to −12.1 eV, and can pull its centre too, which comes out at −4.26 eV, so neither is given as a value.", "Part of Zr 4d lies far down, among the s bands, which pull its lower mark down to −10.8 eV, and can pull its centre too, which comes out at −3.91 eV, so neither is given as a value.", "The highest energy at which Ba 5p holds most of the states is −12.54 eV, with no empty range between that and the next filled states.", "The remaining notes are on the crystal's structure and ground state.", "At its size, the gap in r²SCAN+rVV10 is typically 20 to 40% too narrow, by our tests, and can be under half the real one."]}, "run_times": {"this_property": ["Our DFT code, r²SCAN+rVV10 single point with density of states, 2 runs (10 atoms, 5×5×5 k-mesh, 10×10×10 k-mesh for the density of states): 11 to 13 s each on 16 vCPUs (AMD EPYC).", "Of these, the runs added for the analysis of the shells (methods run: r²SCAN+rVV10) used 2.9 vCPU-minutes.", "Of these, the runs added for the analysis of the band edges (methods run: r²SCAN+rVV10) used 3.5 vCPU-minutes.", "A calculation may also rest on runs that weren't added for it."]}}